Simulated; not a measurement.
{"formula": "BiPtO3", "space_group": "P2_1/m", "property": "orbital make-up of the electronic states", "method": {"name": "r²SCAN, with Löwdin's projections of the states", "program": "our DFT code", "known_error": "In our tests on 61 crystals, our DFT code and VASP agreed within 0.05 eV on a centre and 1 point on a share nine times in ten, but another choice of orbitals often changes a share by 10 to 60% of itself, and typically moves a centre by 0.1 eV, or by 0.3 for an early metal's d and 0.7 for a metal's p."}, "notes": ["Our DFT code projects the states on free atoms' orbitals, made orthogonal by Löwdin's method, and our own script averages over energy, so counts and shares are approximate.", "A shell's centre is the mean energy of the middle 80% of its filled states, over all its element's atoms, and its marks are the means around their 10% and 90% points. Its count includes its share of the bonds, so a formally empty shell has one too.", "What a shell has below the lowest energy that is counted, as in the 2s bands of N, O and F, is left out, so its count can be short.", "Energies are from the valence-band top, and states are counted down to −12 eV, or −17 for Bi 6s. A shell may have gaps between its marks, so its centre is a mean and needn't be a level. Weight in a distant band can pull a mark far out, and the centre too.", "The shares of the highest filled and the lowest empty state are means over any states that are degenerate with them. Those within 0.3 eV can differ, since a flatter band nearby can outweigh that state.", "The rest of the states lies in shells that aren't named, such as most elements' outer s, or in no orbital, as between the atoms. Most metals' empty p shells aren't projected on, so their neighbours' counts and shares take in part of that weight.", "These states are calculated without spin–orbit coupling, which would split Bi 6p and Pt 5d.", "The remaining notes are on the crystal's structure and ground state.", "With spin–orbit coupling a gap in r²SCAN is usually too narrow, so it needn't be nearer the real one than the gap without."], "caution": "The crystal's structure or ground state is in some doubt; see the notes after the results.", "values": {"filled_shells": {"Bi 6s": {"electrons_per_atom": 1.8, "centre_eV": -9.46, "lower_mark_eV": -11.1, "upper_mark_eV": -2.3}, "Bi 6p": {"electrons_per_atom": 1.4, "centre_eV": -4.74, "lower_mark_eV": -7.2, "upper_mark_eV": -1.5}, "Pt 5d": {"electrons_per_atom": 8.0, "centre_eV": -3.43, "lower_mark_eV": -7.2, "upper_mark_eV": -0.9}, "O 2p": {"electrons_per_atom": 4.9, "centre_eV": -4.34, "lower_mark_eV": -7.5, "upper_mark_eV": -1.4}}, "shares_within_0.3_eV_of_the_valence_band_top_percent": {"O 2p": 48, "Pt 5d": 42, "Bi 6p": 4, "Bi 6s": 4, "the rest": 2}, "shares_within_0.3_eV_of_the_conduction_band_bottom_percent": {"Pt 5d": 40, "O 2p": 26, "Bi 6p": 20, "Bi 6s": 1, "the rest": 13}, "shares_of_the_highest_filled_state_percent": {"O 2p": 49, "Pt 5d": 41, "Bi 6s": 5, "Bi 6p": 3, "the rest": 2}, "shares_of_the_lowest_empty_state_percent": {"Pt 5d": 39, "O 2p": 25, "Bi 6p": 21, "Bi 6s": 1, "the rest": 14}}, "structure": {"cell": {"a": 5.922, "b": 7.304, "c": 6.408, "beta": 108.08}, "sites": [["Bi", "2e", 0.0017, 0.25, 0.4548], ["Bi", "2e", 0.4599, 0.25, 0.952], ["Pt", "2a", 0, 0, 0], ["Pt", "2d", 0.5, 0, 0.5], ["O", "2e", 0.6464, 0.25, 0.4769], ["O", "2e", 0.8917, 0.25, 0.0499], ["O", "4f", 0.1196, 0.0503, 0.7427], ["O", "4f", 0.351, 0.0279, 0.1711]], "relaxed_in": "r²SCAN", "starting_structure": "a calculated one from the Alexandria database"}, "ground_state": {"method": "r²SCAN", "program": "our DFT code", "energy_above_hull_meV_per_atom": 54, "magnetic_order": "none"}, "notes_on_the_results": {"notes": ["The remaining notes are on the crystal's structure and ground state.", "In our tests on compounds of Rh, Ir, Pd, Pt or Au with oxygen or a halogen, so narrow a gap in r²SCAN was typically 45 to 65% narrower than HSE06's, which may itself be too wide."]}, "run_times": {"this_property": ["Our DFT code, r²SCAN single point with density of states (20 atoms, 80 k-points, 720-point k-mesh for the density of states): 40 s on 16 vCPUs (AMD EPYC)."]}}